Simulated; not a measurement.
{"material": "amorphous DyTaO₄ on 4H-SiC", "family": "amorphous insulators on GaN and silicon carbide", "design": {"channel": "4H-SiC", "host": "Dy", "guest": "Ta", "share": 0.5, "nitrogen": 0}, "what": "one periodic stack of amorphous DyTaO₄ and 4H-SiC(0001), with two interfaces", "formula": "Dy15Ta15C120H24O72Si120", "method": "Quenched from the melt with the learned potential PET-MAD, and partly relaxed in r²SCAN (our DFT code) with the channel's inner planes held. The barriers use this stack's line-up, HSE06 edges for the channel, and dielectric-dependent PBE0 edges for the vibrating glass. The channel is two mirrored halves, whose backs are capped with hydrogen and face each other across a gap.", "check_against_measurements": {"summary": "Barriers for holes were compared with 18 photoemission values from three groups, mostly of simple oxides on GaN. A change of insulator within one group's values was 0.63 eV off, against 1.03 eV for predicting no change, but among the metal oxides alone it was hardly better than predicting no change. Barriers for electrons failed the same check (1.6 eV off, no better than no change), and oxynitrides, the interface's own dipole and the other properties are unchecked.", "properties": {"barrier for holes": {"bar": "missed, with an error in a change of 0.63 eV, where 0.5 was allowed and predicting no change gives 1.03", "least_change_taken_as_resolved": "0.65 eV"}}, "failed": {"barrier for electrons": "an error in a change of 1.63 eV, against a bar of 0.50 and 1.60 for predicting no change"}}, "known_limit": "Against 12 measured cases on GaN and SiC, ten of this method's conduction edges were within about 0.8 eV, as often high as low. MgO's was about 3 eV too low, and that of an oxide of Al and Ti 1.5 eV too high. So a change in the barrier for electrons between insulators was no better than predicting none. Where our DFT code holds a lanthanide's 4f shell in the core, it uses pslibrary's PAW files with an added f projector. That projector was set by agreement with VASP, so a repeat in VASP isn't wholly independent.", "caveats": ["The learned potential treated Dy as Y. DFT has Dy with its 4f shell in the core, so the edges leave out any 4f levels.", "By our own rule, a cell is partly crystallised if its cations' strongest Bragg peak is over half a perfect crystal's. Glassy ones have 0.15 to 0.4 of it, and some lie between.", "The hybrid's gaps of these glasses can miss those of real films by about 2 eV either way. Silica's is 9.9 eV against a measured 8.9 (Afanas'ev and Stesmans, 2000), and MgO's barriers on GaN are 2.3 eV for holes and 0.1 for electrons, against a measured 1.2 and 2.8 (Supardan and colleagues, 2019)."], "quench_ps": 13.8, "partly_crystallised": false, "strongest_bragg_peak_of_the_cations": 0.371, "barriers_ev": {"electrons": 0.15, "holes": 2.552}, "r2scan_gap_at_one_k_point_ev": 1.666, "largest_force_left_ev_angstrom": 0.08, "structure_from_learned_potential": {"lattice_angstrom": [[9.228, 5.328, 0.0], [-9.228, 5.328, 0.0], [0.0, 0.0, 43.586]], "sites_fractional": [["Si", 0.0035, 0.5067, 0.6307], ["Si", 0.1664, 0.8366, 0.6275], ["Si", 0.9938, 0.0014, 0.6281], ["Si", 0.1676, 0.3314, 0.6323], ["Si", 0.3282, 0.6677, 0.6296], ["Si", 0.3308, 0.1673, 0.6259], ["Si", 0.5012, 0.5028, 0.629], ["Si", 0.6659, 0.8359, 0.6288], ["Si", 0.4991, 0.0038, 0.6297], ["Si", 0.6705, 0.3382, 0.6266], ["Si", 0.8316, 0.6672, 0.6283], ["Si", 0.8293, 0.164, 0.629], ["C", 0.1657, 0.669, 0.6139], ["C", 0.3329, 0.0012, 0.6137], ["C", 0.1629, 0.1673, 0.6141], ["C", 0.3318, 0.5005, 0.6161], ["C", 0.4975, 0.8341, 0.6155], ["C", 0.5006, 0.3363, 0.6139], ["C", 0.6661, 0.6691, 0.6143], ["C", 0.829, 0.0004, 0.6131], ["C", 0.6664, 0.1686, 0.614], ["C", 0.8378, 0.5046, 0.6138], ["C", 0.9982, 0.8353, 0.6148], ["C", 0.0004, 0.3351, 0.6174], ["Si", 0.1663, 0.6666, 0.5709], ["Si", 0.3334, 0.9998, 0.5707], ["Si", 0.1654, 0.1672, 0.571], ["Si", 0.3327, 0.4998, 0.5719], ["Si", 0.4995, 0.8333, 0.5716], ["Si", 0.5001, 0.3342, 0.5707], ["Si", 0.6664, 0.6672, 0.571], ["Si", 0.8323, 0.0, 0.5706], ["Si", 0.6667, 0.1667, 0.571], ["Si", 0.8349, 0.501, 0.5708], ["Si", 0.9995, 0.8336, 0.5711], ["Si", 0.0004, 0.3339, 0.5723], ["C", 0.1667, 0.5, 0.5567], ["C", 0.3333, 0.8333, 0.5567], ["C", 0.1667, 1.0, 0.5567], ["C", 0.3333, 0.3333, 0.5567], ["C", 0.5, 0.6667, 0.5567], ["C", 0.5, 0.1667, 0.5567], ["C", 0.6667, 0.5, 0.5567], ["C", 0.8333, 0.8333, 0.5567], ["C", 0.6667, 1.0, 0.5567], ["C", 0.8333, 0.3333, 0.5567], ["C", 0.0, 0.6667, 0.5567], ["C", 0.0, 0.1667, 0.5567], ["Si", 0.1667, 0.5, 0.5132], ["Si", 0.3333, 0.8333, 0.5132], ["Si", 0.1667, 1.0, 0.5132], ["Si", 0.3333, 0.3333, 0.5132], ["Si", 0.5, 0.6667, 0.5132], ["Si", 0.5, 0.1667, 0.5132], ["Si", 0.6667, 0.5, 0.5132], ["Si", 0.8333, 0.8333, 0.5132], ["Si", 0.6667, 1.0, 0.5132], ["Si", 0.8333, 0.3333, 0.5132], ["Si", 0.0, 0.6667, 0.5132], ["Si", 0.0, 0.1667, 0.5132], ["C", 0.1667, 0.6667, 0.4987], ["C", 0.3333, 0.0, 0.4987], ["C", 0.1667, 0.1667, 0.4987], ["C", 0.3333, 0.5, 0.4987], ["C", 0.5, 0.8333, 0.4987], ["C", 0.5, 0.3333, 0.4987], ["C", 0.6667, 0.6667, 0.4987], ["C", 0.8333, 0.0, 0.4987], ["C", 0.6667, 0.1667, 0.4987], ["C", 0.8333, 0.5, 0.4987], ["C", 0.0, 0.8333, 0.4987], ["C", 0.0, 0.3333, 0.4987], ["Si", 0.1667, 0.6667, 0.4554], ["Si", 0.3333, 0.0, 0.4554], ["Si", 0.1667, 0.1667, 0.4554], ["Si", 0.3333, 0.5, 0.4554], ["Si", 0.5, 0.8333, 0.4554], ["Si", 0.5, 0.3333, 0.4554], ["Si", 0.6667, 0.6667, 0.4554], ["Si", 0.8333, 0.0, 0.4554], ["Si", 0.6667, 0.1667, 0.4554], ["Si", 0.8333, 0.5, 0.4554], ["Si", 0.0, 0.8333, 0.4554], ["Si", 0.0, 0.3333, 0.4554], ["C", 1.0, 0.5, 0.4411], ["C", 0.1667, 0.8333, 0.4411], ["C", 0.0, 0.0, 0.4411], ["C", 0.1667, 0.3333, 0.4411], ["C", 0.3333, 0.6667, 0.4411], ["C", 0.3333, 0.1667, 0.4411], ["C", 0.5, 0.5, 0.4411], ["C", 0.6667, 0.8333, 0.4411], ["C", 0.5, 1.0, 0.4411], ["C", 0.6667, 0.3333, 0.4411], ["C", 0.8333, 0.6667, 0.4411], ["C", 0.8333, 0.1667, 0.4411], ["Si", 1.0, 0.5, 0.3977], ["Si", 0.1667, 0.8333, 0.3977], ["Si", 0.0, 0.0, 0.3977], ["Si", 0.1667, 0.3333, 0.3977], ["Si", 0.3333, 0.6667, 0.3977], ["Si", 0.3333, 0.1667, 0.3977], ["Si", 0.5, 0.5, 0.3977], ["Si", 0.6667, 0.8333, 0.3977], ["Si", 0.5, 1.0, 0.3977], ["Si", 0.6667, 0.3333, 0.3977], ["Si", 0.8333, 0.6667, 0.3977], ["Si", 0.8333, 0.1667, 0.3977], ["C", 0.1667, 0.6667, 0.3832], ["C", 0.3333, 0.0, 0.3832], ["C", 0.1667, 0.1667, 0.3832], ["C", 0.3333, 0.5, 0.3832], ["C", 0.5, 0.8333, 0.3832], ["C", 0.5, 0.3333, 0.3832], ["C", 0.6667, 0.6667, 0.3832], ["C", 0.8333, 0.0, 0.3832], ["C", 0.6667, 0.1667, 0.3832], ["C", 0.8333, 0.5, 0.3832], ["C", 0.0, 0.8333, 0.3832], ["C", 0.0, 0.3333, 0.3832], ["H", 0.1667, 0.6667, 0.3587], ["H", 0.3333, 0.0, 0.3587], ["H", 0.1667, 0.1667, 0.3587], ["H", 0.3333, 0.5, 0.3587], ["H", 0.5, 0.8333, 0.3587], ["H", 0.5, 0.3333, 0.3587], ["H", 0.6667, 0.6667, 0.3587], ["H", 0.8333, 0.0, 0.3587], ["H", 0.6667, 0.1667, 0.3587], ["H", 0.8333, 0.5, 0.3587], ["H", 0.0, 0.8333, 0.3587], ["H", 0.0, 0.3333, 0.3587], ["Si", 0.0035, 0.5017, 0.0001], ["Si", 0.1638, 0.8311, 0.9981], ["Si", 0.0007, 0.0012, 0.9996], ["Si", 0.172, 0.3391, 0.998], ["Si", 0.3376, 0.6713, 0.9991], ["Si", 0.3349, 0.1705, 0.9977], ["Si", 0.5067, 0.5035, 0.9963], ["Si", 0.6678, 0.8352, 0.0016], ["Si", 0.5045, 0.0006, 0.9997], ["Si", 0.6717, 0.3312, 0.999], ["Si", 0.8343, 0.6721, 0.9983], ["Si", 0.8326, 0.164, 0.0017], ["C", 0.1678, 0.6677, 0.0136], ["C", 0.3328, 0.0005, 0.0123], ["C", 0.1693, 0.1707, 0.0132], ["C", 0.3389, 0.5028, 0.0127], ["C", 0.5015, 0.8348, 0.0151], ["C", 0.5042, 0.3352, 0.0121], ["C", 0.6679, 0.6668, 0.0139], ["C", 0.8352, 0.0007, 0.0153], ["C", 0.6685, 0.1674, 0.0153], ["C", 0.836, 0.5031, 0.0128], ["C", 0.0009, 0.8341, 0.0138], ["C", 0.0028, 0.3348, 0.0136], ["Si", 0.1667, 0.6669, 0.0574], ["Si", 0.3327, 0.0001, 0.0567], ["Si", 0.1675, 0.1677, 0.057], ["Si", 0.3349, 0.5003, 0.0567], ["Si", 0.5, 0.8334, 0.0579], ["Si", 0.5005, 0.3337, 0.0566], ["Si", 0.6665, 0.666, 0.0574], ["Si", 0.8337, 0.0, 0.0582], ["Si", 0.6666, 0.1668, 0.0581], ["Si", 0.8338, 0.5008, 0.0572], ["Si", 0.0001, 0.8333, 0.0573], ["Si", 0.001, 0.3339, 0.0576], ["C", 0.1667, 0.5, 0.0721], ["C", 0.3333, 0.8333, 0.0721], ["C", 0.1667, 1.0, 0.0721], ["C", 0.3333, 0.3333, 0.0721], ["C", 0.5, 0.6667, 0.0721], ["C", 0.5, 0.1667, 0.0721], ["C", 0.6667, 0.5, 0.0721], ["C", 0.8333, 0.8333, 0.0721], ["C", 0.6667, 1.0, 0.0721], ["C", 0.8333, 0.3333, 0.0721], ["C", 0.0, 0.6667, 0.0721], ["C", 0.0, 0.1667, 0.0721], ["Si", 0.1667, 0.5, 0.1155], ["Si", 0.3333, 0.8333, 0.1155], ["Si", 0.1667, 1.0, 0.1155], ["Si", 0.3333, 0.3333, 0.1155], ["Si", 0.5, 0.6667, 0.1155], ["Si", 0.5, 0.1667, 0.1155], ["Si", 0.6667, 0.5, 0.1155], ["Si", 0.8333, 0.8333, 0.1155], ["Si", 0.6667, 1.0, 0.1155], ["Si", 0.8333, 0.3333, 0.1155], ["Si", 0.0, 0.6667, 0.1155], ["Si", 0.0, 0.1667, 0.1155], ["C", 0.1667, 0.6667, 0.13], ["C", 0.3333, 0.0, 0.13], ["C", 0.1667, 0.1667, 0.13], ["C", 0.3333, 0.5, 0.13], ["C", 0.5, 0.8333, 0.13], ["C", 0.5, 0.3333, 0.13], ["C", 0.6667, 0.6667, 0.13], ["C", 0.8333, 0.0, 0.13], ["C", 0.6667, 0.1667, 0.13], ["C", 0.8333, 0.5, 0.13], ["C", 0.0, 0.8333, 0.13], ["C", 0.0, 0.3333, 0.13], ["Si", 0.1667, 0.6667, 0.1733], ["Si", 0.3333, 0.0, 0.1733], ["Si", 0.1667, 0.1667, 0.1733], ["Si", 0.3333, 0.5, 0.1733], ["Si", 0.5, 0.8333, 0.1733], ["Si", 0.5, 0.3333, 0.1733], ["Si", 0.6667, 0.6667, 0.1733], ["Si", 0.8333, 0.0, 0.1733], ["Si", 0.6667, 0.1667, 0.1733], ["Si", 0.8333, 0.5, 0.1733], ["Si", 0.0, 0.8333, 0.1733], ["Si", 0.0, 0.3333, 0.1733], ["C", 1.0, 0.5, 0.1876], ["C", 0.1667, 0.8333, 0.1876], ["C", 0.0, 0.0, 0.1876], ["C", 0.1667, 0.3333, 0.1876], ["C", 0.3333, 0.6667, 0.1876], ["C", 0.3333, 0.1667, 0.1876], ["C", 0.5, 0.5, 0.1876], ["C", 0.6667, 0.8333, 0.1876], ["C", 0.5, 1.0, 0.1876], ["C", 0.6667, 0.3333, 0.1876], ["C", 0.8333, 0.6667, 0.1876], ["C", 0.8333, 0.1667, 0.1876], ["Si", 1.0, 0.5, 0.2311], ["Si", 0.1667, 0.8333, 0.2311], ["Si", 0.0, 0.0, 0.2311], ["Si", 0.1667, 0.3333, 0.2311], ["Si", 0.3333, 0.6667, 0.2311], ["Si", 0.3333, 0.1667, 0.2311], ["Si", 0.5, 0.5, 0.2311], ["Si", 0.6667, 0.8333, 0.2311], ["Si", 0.5, 1.0, 0.2311], ["Si", 0.6667, 0.3333, 0.2311], ["Si", 0.8333, 0.6667, 0.2311], ["Si", 0.8333, 0.1667, 0.2311], ["C", 0.1667, 0.6667, 0.2455], ["C", 0.3333, 0.0, 0.2455], ["C", 0.1667, 0.1667, 0.2455], ["C", 0.3333, 0.5, 0.2455], ["C", 0.5, 0.8333, 0.2455], ["C", 0.5, 0.3333, 0.2455], ["C", 0.6667, 0.6667, 0.2455], ["C", 0.8333, 0.0, 0.2455], ["C", 0.6667, 0.1667, 0.2455], ["C", 0.8333, 0.5, 0.2455], ["C", 0.0, 0.8333, 0.2455], ["C", 0.0, 0.3333, 0.2455], ["H", 0.1667, 0.6667, 0.2701], ["H", 0.3333, 0.0, 0.2701], ["H", 0.1667, 0.1667, 0.2701], ["H", 0.3333, 0.5, 0.2701], ["H", 0.5, 0.8333, 0.2701], ["H", 0.5, 0.3333, 0.2701], ["H", 0.6667, 0.6667, 0.2701], ["H", 0.8333, 0.0, 0.2701], ["H", 0.6667, 0.1667, 0.2701], ["H", 0.8333, 0.5, 0.2701], ["H", 0.0, 0.8333, 0.2701], ["H", 0.0, 0.3333, 0.2701], ["O", 0.2981, 0.0778, 0.7247], ["O", 0.3753, 0.618, 0.7531], ["O", 0.3329, 0.4164, 0.7199], ["Ta", 0.5304, 0.7486, 0.8251], ["Ta", 0.7056, 0.7523, 0.9296], ["O", 0.2765, 0.9032, 0.8516], ["O", 0.689, 0.3563, 0.6637], ["O", 0.5356, 0.5942, 0.793], ["O", 0.7537, 0.6211, 0.9053], ["O", 0.9484, 0.9701, 0.7705], ["O", 0.1632, 0.6285, 0.8991], ["O", 0.3014, 0.1599, 0.8505], ["O", 0.3041, 0.3504, 0.8135], ["Dy", 0.0842, 0.1517, 0.8037], ["O", 0.2931, 0.3491, 0.8958], ["O", 0.1744, 0.3486, 0.9598], ["O", 0.0834, 0.5443, 0.7312], ["O", 0.0074, 0.7569, 0.8687], ["Ta", 0.1448, 0.9669, 0.8651], ["Ta", 0.3188, 0.2436, 0.7012], ["O", 0.1079, 0.1352, 0.7169], ["Ta", 0.1554, 0.7021, 0.6963], ["O", 0.3319, 0.6981, 0.8084], ["O", 0.8131, 0.1426, 0.6667], ["O", 0.9656, 0.2555, 0.9095], ["Dy", 0.9889, 0.6663, 0.9251], ["O", 0.6729, 0.8363, 0.9643], ["O", 0.5221, 0.3161, 0.7057], ["Dy", 0.7742, 0.6186, 0.8557], ["O", 0.3571, 0.9158, 0.771], ["O", 0.0884, 0.6508, 0.7844], ["Dy", 0.7273, 0.0844, 0.7681], ["Dy", 0.5871, 0.3805, 0.924], ["Dy", 0.1421, 0.6502, 0.8506], ["O", 0.6323, 0.6142, 0.7218], ["O", 0.0795, 0.7878, 0.7266], ["O", 0.8464, 0.3547, 0.7806], ["O", 0.1556, 0.3323, 0.7671], ["O", 0.8749, 0.1508, 0.8087], ["O", 0.825, 0.9167, 0.9053], ["O", 0.4224, 0.5738, 0.8511], ["O", 0.8156, 0.6503, 0.6659], ["O", 0.8324, 0.6815, 0.9601], ["O", 0.5039, 0.0181, 0.6664], ["Dy", 0.7276, 0.7647, 0.7624], ["O", 0.0252, 0.5339, 0.6687], ["O", 0.7535, 0.2025, 0.8563], ["O", 0.6909, 0.3257, 0.9612], ["Ta", 0.6809, 0.5102, 0.6947], ["O", 0.8567, 0.1563, 0.7229], ["Dy", 0.0984, 0.1589, 0.9295], ["Ta", 0.4241, 0.1262, 0.7702], ["O", 0.3203, 0.1664, 0.663], ["O", 0.5594, 0.9095, 0.8493], ["O", 0.2074, 0.0509, 0.7783], ["O", 0.8933, 0.8749, 0.7181], ["O", 0.3354, 0.1761, 0.9593], ["O", 0.0121, 0.021, 0.8474], ["O", 0.3354, 0.6781, 0.9623], ["O", 0.8266, 0.6301, 0.773], ["O", 0.3276, 0.7765, 0.7193], ["Ta", 0.086, 0.9681, 0.7403], ["O", 0.7194, 0.7825, 0.839], ["O", 0.4924, 0.1604, 0.9021], ["O", 0.1776, 0.3227, 0.6699], ["O", 0.1686, 0.8324, 0.6653], ["O", 0.1529, 0.8191, 0.9599], ["O", 0.8069, 0.4729, 0.7206], ["Ta", 0.8762, 0.3216, 0.9364], ["O", 0.5236, 0.5094, 0.958], ["O", 0.622, 0.8701, 0.7886], ["O", 0.6574, 0.8899, 0.7243], ["Dy", 0.798, 0.0053, 0.8625], ["O", 0.5135, 0.0037, 0.9629], ["Ta", 0.8252, 0.9844, 0.6963], ["Dy", 0.3029, 0.5524, 0.9241], ["O", 0.0006, 0.4939, 0.9599], ["O", 0.67, 0.8403, 0.6672], ["Dy", 0.504, 0.102, 0.8553], ["Dy", 0.648, 0.1813, 0.6965], ["Ta", 0.3668, 0.4401, 0.7725], ["O", 0.5328, 0.6869, 0.9098], ["O", 0.5638, 0.4081, 0.862], ["Dy", 0.3524, 0.0033, 0.9366], ["O", 0.9653, 0.9997, 0.6647], ["O", 0.4405, 0.316, 0.7632], ["O", 0.5784, 0.1419, 0.7446], ["O", 0.8167, 0.4178, 0.9091], ["Dy", 0.0882, 0.3401, 0.7185], ["Ta", 0.3774, 0.3757, 0.8568], ["Ta", 0.9147, 0.5327, 0.7596], ["O", 0.072, 0.4085, 0.8386], ["Dy", 0.4736, 0.6804, 0.7031], ["O", 0.5323, 0.1627, 0.8053], ["Ta", 0.2759, 0.7195, 0.7671], ["Ta", 0.8841, 0.332, 0.8273], ["O", 0.8278, 0.1654, 0.9639], ["O", 0.3125, 0.6682, 0.6674], ["O", 0.5153, 0.5094, 0.6668], ["O", 0.996, 0.0019, 0.9627], ["O", 0.888, 0.5099, 0.835], ["O", 0.1606, 0.9997, 0.9065]]}, "structure_after_r2scan": {"lattice_angstrom": [[9.228, 5.328, 0.0], [-9.228, 5.328, 0.0], [0.0, 0.0, 43.586]], "sites_fractional": [["Si", 0.0026, 0.5035, 0.6303], ["Si", 0.1665, 0.8344, 0.6284], ["Si", 0.9948, 0.9997, 0.6286], ["Si", 0.1636, 0.3317, 0.6319], ["Si", 0.329, 0.6659, 0.6295], ["Si", 0.3298, 0.1666, 0.6278], ["Si", 0.5016, 0.5, 0.6295], ["Si", 0.6651, 0.8327, 0.6284], ["Si", 0.4988, 0.0021, 0.6301], ["Si", 0.6704, 0.335, 0.6267], ["Si", 0.8323, 0.6652, 0.6283], ["Si", 0.8292, 0.1616, 0.6292], ["C", 0.166, 0.6676, 0.6142], ["C", 0.3322, 0.0008, 0.6148], ["C", 0.1631, 0.1666, 0.6149], ["C", 0.3325, 0.4992, 0.6164], ["C", 0.4976, 0.833, 0.6156], ["C", 0.4998, 0.3332, 0.6146], ["C", 0.6662, 0.6668, 0.6145], ["C", 0.8298, 0.9981, 0.6135], ["C", 0.666, 0.166, 0.6142], ["C", 0.8369, 0.5025, 0.6139], ["C", 0.9989, 0.8337, 0.6153], ["C", 0.9978, 0.3331, 0.6165], ["Si", 0.1664, 0.6665, 0.571], ["Si", 0.3332, 0.9999, 0.5712], ["Si", 0.1656, 0.1668, 0.5714], ["Si", 0.3331, 0.4996, 0.5719], ["Si", 0.4995, 0.8332, 0.5716], ["Si", 0.4997, 0.3333, 0.571], ["Si", 0.6664, 0.6667, 0.571], ["Si", 0.8325, 0.9997, 0.5707], ["Si", 0.6666, 0.1662, 0.571], ["Si", 0.8348, 0.5006, 0.5708], ["Si", 0.9997, 0.8333, 0.5712], ["Si", 0.9995, 0.3333, 0.572], ["C", 0.1667, 0.5, 0.5567], ["C", 0.3333, 0.8333, 0.5567], ["C", 0.1667, 1.0, 0.5567], ["C", 0.3333, 0.3333, 0.5567], ["C", 0.5, 0.6667, 0.5567], ["C", 0.5, 0.1667, 0.5567], ["C", 0.6667, 0.5, 0.5567], ["C", 0.8333, 0.8333, 0.5567], ["C", 0.6667, 1.0, 0.5567], ["C", 0.8333, 0.3333, 0.5567], ["C", 0.0, 0.6667, 0.5567], ["C", 0.0, 0.1667, 0.5567], ["Si", 0.1667, 0.5, 0.5132], ["Si", 0.3333, 0.8333, 0.5132], ["Si", 0.1667, 1.0, 0.5132], ["Si", 0.3333, 0.3333, 0.5132], ["Si", 0.5, 0.6667, 0.5132], ["Si", 0.5, 0.1667, 0.5132], ["Si", 0.6667, 0.5, 0.5132], ["Si", 0.8333, 0.8333, 0.5132], ["Si", 0.6667, 1.0, 0.5132], ["Si", 0.8333, 0.3333, 0.5132], ["Si", 0.0, 0.6667, 0.5132], ["Si", 0.0, 0.1667, 0.5132], ["C", 0.1667, 0.6667, 0.4987], ["C", 0.3333, 0.0, 0.4987], ["C", 0.1667, 0.1667, 0.4987], ["C", 0.3333, 0.5, 0.4987], ["C", 0.5, 0.8333, 0.4987], ["C", 0.5, 0.3333, 0.4987], ["C", 0.6667, 0.6667, 0.4987], ["C", 0.8333, 0.0, 0.4987], ["C", 0.6667, 0.1667, 0.4987], ["C", 0.8333, 0.5, 0.4987], ["C", 0.0, 0.8333, 0.4987], ["C", 0.0, 0.3333, 0.4987], ["Si", 0.1667, 0.6667, 0.4554], ["Si", 0.3333, 0.0, 0.4554], ["Si", 0.1667, 0.1667, 0.4554], ["Si", 0.3333, 0.5, 0.4554], ["Si", 0.5, 0.8333, 0.4554], ["Si", 0.5, 0.3333, 0.4554], ["Si", 0.6667, 0.6667, 0.4554], ["Si", 0.8333, 0.0, 0.4554], ["Si", 0.6667, 0.1667, 0.4554], ["Si", 0.8333, 0.5, 0.4554], ["Si", 0.0, 0.8333, 0.4554], ["Si", 0.0, 0.3333, 0.4554], ["C", 1.0, 0.5, 0.4411], ["C", 0.1667, 0.8333, 0.4411], ["C", 0.0, 0.0, 0.4411], ["C", 0.1667, 0.3333, 0.4411], ["C", 0.3333, 0.6667, 0.4411], ["C", 0.3333, 0.1667, 0.4411], ["C", 0.5, 0.5, 0.4411], ["C", 0.6667, 0.8333, 0.4411], ["C", 0.5, 1.0, 0.4411], ["C", 0.6667, 0.3333, 0.4411], ["C", 0.8333, 0.6667, 0.4411], ["C", 0.8333, 0.1667, 0.4411], ["Si", 1.0, 0.5, 0.3977], ["Si", 0.1667, 0.8333, 0.3977], ["Si", 0.0, 0.0, 0.3977], ["Si", 0.1667, 0.3333, 0.3977], ["Si", 0.3333, 0.6667, 0.3977], ["Si", 0.3333, 0.1667, 0.3977], ["Si", 0.5, 0.5, 0.3977], ["Si", 0.6667, 0.8333, 0.3977], ["Si", 0.5, 1.0, 0.3977], ["Si", 0.6667, 0.3333, 0.3977], ["Si", 0.8333, 0.6667, 0.3977], ["Si", 0.8333, 0.1667, 0.3977], ["C", 0.1667, 0.6667, 0.3832], ["C", 0.3333, 0.0, 0.3832], ["C", 0.1667, 0.1667, 0.3832], ["C", 0.3333, 0.5, 0.3832], ["C", 0.5, 0.8333, 0.3832], ["C", 0.5, 0.3333, 0.3832], ["C", 0.6667, 0.6667, 0.3832], ["C", 0.8333, 0.0, 0.3832], ["C", 0.6667, 0.1667, 0.3832], ["C", 0.8333, 0.5, 0.3832], ["C", 0.0, 0.8333, 0.3832], ["C", 0.0, 0.3333, 0.3832], ["H", 0.1667, 0.6667, 0.3587], ["H", 0.3333, 0.0, 0.3587], ["H", 0.1667, 0.1667, 0.3587], ["H", 0.3333, 0.5, 0.3587], ["H", 0.5, 0.8333, 0.3587], ["H", 0.5, 0.3333, 0.3587], ["H", 0.6667, 0.6667, 0.3587], ["H", 0.8333, 0.0, 0.3587], ["H", 0.6667, 0.1667, 0.3587], ["H", 0.8333, 0.5, 0.3587], ["H", 0.0, 0.8333, 0.3587], ["H", 0.0, 0.3333, 0.3587], ["Si", 0.0018, 0.4999, 0.0008], ["Si", 0.1612, 0.8279, 0.9988], ["Si", 0.9994, 0.9999, 0.0], ["Si", 0.1722, 0.3367, 0.9993], ["Si", 0.3354, 0.6683, 0.9994], ["Si", 0.3334, 0.1668, 0.998], ["Si", 0.5059, 0.5017, 0.9968], ["Si", 0.6664, 0.8328, 0.0016], ["Si", 0.5034, 0.999, 0.0004], ["Si", 0.6701, 0.3302, 0.9994], ["Si", 0.8329, 0.6704, 0.9985], ["Si", 0.831, 0.1629, 0.0016], ["C", 0.1666, 0.6656, 0.0141], ["C", 0.3314, 0.998, 0.0127], ["C", 0.1687, 0.1682, 0.0136], ["C", 0.3385, 0.5017, 0.0132], ["C", 0.5003, 0.8326, 0.015], ["C", 0.5021, 0.3327, 0.0122], ["C", 0.667, 0.6655, 0.0142], ["C", 0.8335, 0.9993, 0.0151], ["C", 0.6675, 0.1662, 0.0155], ["C", 0.8348, 0.5018, 0.0131], ["C", 0.9994, 0.8329, 0.0141], ["C", 0.0018, 0.333, 0.0138], ["Si", 0.1665, 0.6665, 0.0576], ["Si", 0.3323, 0.9995, 0.0569], ["Si", 0.1675, 0.1671, 0.0572], ["Si", 0.335, 0.5004, 0.0569], ["Si", 0.4998, 0.8329, 0.0579], ["Si", 0.5001, 0.3332, 0.0567], ["Si", 0.6663, 0.6658, 0.0574], ["Si", 0.8332, 0.9998, 0.0581], ["Si", 0.6665, 0.1665, 0.0581], ["Si", 0.8335, 0.5007, 0.0572], ["Si", 0.9997, 0.833, 0.0574], ["Si", 0.0006, 0.3334, 0.0576], ["C", 0.1667, 0.5, 0.0721], ["C", 0.3333, 0.8333, 0.0721], ["C", 0.1667, 1.0, 0.0721], ["C", 0.3333, 0.3333, 0.0721], ["C", 0.5, 0.6667, 0.0721], ["C", 0.5, 0.1667, 0.0721], ["C", 0.6667, 0.5, 0.0721], ["C", 0.8333, 0.8333, 0.0721], ["C", 0.6667, 1.0, 0.0721], ["C", 0.8333, 0.3333, 0.0721], ["C", 0.0, 0.6667, 0.0721], ["C", 0.0, 0.1667, 0.0721], ["Si", 0.1667, 0.5, 0.1155], ["Si", 0.3333, 0.8333, 0.1155], ["Si", 0.1667, 1.0, 0.1155], ["Si", 0.3333, 0.3333, 0.1155], ["Si", 0.5, 0.6667, 0.1155], ["Si", 0.5, 0.1667, 0.1155], ["Si", 0.6667, 0.5, 0.1155], ["Si", 0.8333, 0.8333, 0.1155], ["Si", 0.6667, 1.0, 0.1155], ["Si", 0.8333, 0.3333, 0.1155], ["Si", 0.0, 0.6667, 0.1155], ["Si", 0.0, 0.1667, 0.1155], ["C", 0.1667, 0.6667, 0.13], ["C", 0.3333, 0.0, 0.13], ["C", 0.1667, 0.1667, 0.13], ["C", 0.3333, 0.5, 0.13], ["C", 0.5, 0.8333, 0.13], ["C", 0.5, 0.3333, 0.13], ["C", 0.6667, 0.6667, 0.13], ["C", 0.8333, 0.0, 0.13], ["C", 0.6667, 0.1667, 0.13], ["C", 0.8333, 0.5, 0.13], ["C", 0.0, 0.8333, 0.13], ["C", 0.0, 0.3333, 0.13], ["Si", 0.1667, 0.6667, 0.1733], ["Si", 0.3333, 0.0, 0.1733], ["Si", 0.1667, 0.1667, 0.1733], ["Si", 0.3333, 0.5, 0.1733], ["Si", 0.5, 0.8333, 0.1733], ["Si", 0.5, 0.3333, 0.1733], ["Si", 0.6667, 0.6667, 0.1733], ["Si", 0.8333, 0.0, 0.1733], ["Si", 0.6667, 0.1667, 0.1733], ["Si", 0.8333, 0.5, 0.1733], ["Si", 0.0, 0.8333, 0.1733], ["Si", 0.0, 0.3333, 0.1733], ["C", 1.0, 0.5, 0.1876], ["C", 0.1667, 0.8333, 0.1876], ["C", 0.0, 0.0, 0.1876], ["C", 0.1667, 0.3333, 0.1876], ["C", 0.3333, 0.6667, 0.1876], ["C", 0.3333, 0.1667, 0.1876], ["C", 0.5, 0.5, 0.1876], ["C", 0.6667, 0.8333, 0.1876], ["C", 0.5, 1.0, 0.1876], ["C", 0.6667, 0.3333, 0.1876], ["C", 0.8333, 0.6667, 0.1876], ["C", 0.8333, 0.1667, 0.1876], ["Si", 1.0, 0.5, 0.2311], ["Si", 0.1667, 0.8333, 0.2311], ["Si", 0.0, 0.0, 0.2311], ["Si", 0.1667, 0.3333, 0.2311], ["Si", 0.3333, 0.6667, 0.2311], ["Si", 0.3333, 0.1667, 0.2311], ["Si", 0.5, 0.5, 0.2311], ["Si", 0.6667, 0.8333, 0.2311], ["Si", 0.5, 1.0, 0.2311], ["Si", 0.6667, 0.3333, 0.2311], ["Si", 0.8333, 0.6667, 0.2311], ["Si", 0.8333, 0.1667, 0.2311], ["C", 0.1667, 0.6667, 0.2455], ["C", 0.3333, 0.0, 0.2455], ["C", 0.1667, 0.1667, 0.2455], ["C", 0.3333, 0.5, 0.2455], ["C", 0.5, 0.8333, 0.2455], ["C", 0.5, 0.3333, 0.2455], ["C", 0.6667, 0.6667, 0.2455], ["C", 0.8333, 0.0, 0.2455], ["C", 0.6667, 0.1667, 0.2455], ["C", 0.8333, 0.5, 0.2455], ["C", 0.0, 0.8333, 0.2455], ["C", 0.0, 0.3333, 0.2455], ["H", 0.1667, 0.6667, 0.2701], ["H", 0.3333, 0.0, 0.2701], ["H", 0.1667, 0.1667, 0.2701], ["H", 0.3333, 0.5, 0.2701], ["H", 0.5, 0.8333, 0.2701], ["H", 0.5, 0.3333, 0.2701], ["H", 0.6667, 0.6667, 0.2701], ["H", 0.8333, 0.0, 0.2701], ["H", 0.6667, 0.1667, 0.2701], ["H", 0.8333, 0.5, 0.2701], ["H", 0.0, 0.8333, 0.2701], ["H", 0.0, 0.3333, 0.2701], ["O", 0.2965, 0.0412, 0.7254], ["O", 0.3743, 0.5964, 0.7525], ["O", 0.3333, 0.3944, 0.7201], ["Ta", 0.519, 0.7233, 0.8241], ["Ta", 0.6821, 0.7344, 0.9292], ["O", 0.2644, 0.8793, 0.8528], ["O", 0.6901, 0.3491, 0.664], ["O", 0.5296, 0.5664, 0.7927], ["O", 0.7332, 0.6046, 0.9056], ["O", 0.9383, 0.9471, 0.7709], ["O", 0.1499, 0.6204, 0.8998], ["O", 0.2959, 0.1381, 0.8529], ["O", 0.3006, 0.3251, 0.8134], ["Dy", 0.0773, 0.1312, 0.8027], ["O", 0.3014, 0.337, 0.8972], ["O", 0.181, 0.3442, 0.9614], ["O", 0.0899, 0.5316, 0.7322], ["O", 0.9925, 0.7369, 0.8695], ["Ta", 0.1348, 0.9466, 0.8654], ["Ta", 0.3324, 0.2203, 0.7066], ["O", 0.1182, 0.1226, 0.7199], ["Ta", 0.1572, 0.6909, 0.6954], ["O", 0.3226, 0.6637, 0.8073], ["O", 0.8119, 0.1358, 0.6669], ["O", 0.9983, 0.2828, 0.913], ["Dy", 0.9794, 0.6663, 0.9252], ["O", 0.6682, 0.829, 0.9643], ["O", 0.5355, 0.3033, 0.7076], ["Dy", 0.7613, 0.5959, 0.8561], ["O", 0.3486, 0.8863, 0.7732], ["O", 0.0828, 0.6249, 0.7856], ["Dy", 0.7299, 0.0588, 0.7664], ["Dy", 0.5776, 0.3666, 0.9242], ["Dy", 0.1253, 0.6288, 0.8512], ["O", 0.6314, 0.597, 0.7224], ["O", 0.0738, 0.7648, 0.7278], ["O", 0.8413, 0.3367, 0.7808], ["O", 0.1512, 0.3185, 0.7676], ["O", 0.8674, 0.1283, 0.8089], ["O", 0.7999, 0.8973, 0.9042], ["O", 0.4228, 0.552, 0.8511], ["O", 0.8197, 0.6475, 0.6663], ["O", 0.8296, 0.6782, 0.9604], ["O", 0.5033, 0.0141, 0.6671], ["Dy", 0.722, 0.7409, 0.763], ["O", 0.0239, 0.5279, 0.6686], ["O", 0.7456, 0.1781, 0.8566], ["O", 0.6881, 0.326, 0.9617], ["Ta", 0.686, 0.5024, 0.6937], ["O", 0.8612, 0.1393, 0.7226], ["Dy", 0.1125, 0.1587, 0.9307], ["Ta", 0.4154, 0.0919, 0.7705], ["O", 0.3189, 0.1695, 0.6655], ["O", 0.5446, 0.881, 0.8488], ["O", 0.1964, 0.0216, 0.7788], ["O", 0.891, 0.8616, 0.7177], ["O", 0.3314, 0.1659, 0.9592], ["O", 0.0065, 0.0044, 0.8471], ["O", 0.3288, 0.67, 0.9625], ["O", 0.8243, 0.6099, 0.7751], ["O", 0.3269, 0.7596, 0.7201], ["Ta", 0.0791, 0.9463, 0.7406], ["O", 0.712, 0.7602, 0.8377], ["O", 0.4881, 0.1425, 0.9026], ["O", 0.1586, 0.329, 0.669], ["O", 0.1688, 0.828, 0.6665], ["O", 0.1469, 0.8127, 0.9608], ["O", 0.8124, 0.4658, 0.7201], ["Ta", 0.8784, 0.3234, 0.9365], ["O", 0.5254, 0.5064, 0.9587], ["O", 0.6164, 0.8472, 0.7884], ["O", 0.6563, 0.8733, 0.7251], ["Dy", 0.7862, 0.9787, 0.8596], ["O", 0.5107, 0.0018, 0.9636], ["Ta", 0.8215, 0.9698, 0.6955], ["Dy", 0.278, 0.5346, 0.9249], ["O", 0.9983, 0.4926, 0.9606], ["O", 0.6665, 0.8314, 0.6671], ["Dy", 0.4935, 0.0782, 0.856], ["Dy", 0.6528, 0.1726, 0.6969], ["Ta", 0.36, 0.4155, 0.7719], ["O", 0.5071, 0.6725, 0.9112], ["O", 0.5581, 0.3841, 0.8631], ["Dy", 0.3462, 0.9875, 0.9368], ["O", 0.9683, 0.9955, 0.6656], ["O", 0.4148, 0.2761, 0.7605], ["O", 0.5769, 0.1177, 0.7458], ["O", 0.8113, 0.413, 0.9093], ["Dy", 0.092, 0.3256, 0.7164], ["Ta", 0.3739, 0.3539, 0.8572], ["Ta", 0.9123, 0.5156, 0.7599], ["O", 0.0609, 0.3865, 0.8399], ["Dy", 0.4735, 0.6659, 0.703], ["O", 0.5149, 0.1445, 0.8067], ["Ta", 0.266, 0.6894, 0.7658], ["Ta", 0.8749, 0.3098, 0.8274], ["O", 0.8269, 0.1662, 0.9637], ["O", 0.314, 0.6653, 0.6676], ["O", 0.521, 0.506, 0.6675], ["O", 0.997, 0.0033, 0.9632], ["O", 0.8768, 0.4859, 0.8367], ["O", 0.1466, 0.9761, 0.9071]]}, "definitions": "The barrier for holes is the channel's valence edge less the insulator's, and that for electrons is the insulator's conduction edge less the channel's. By our own rule, the glass's valence edge passes over one filled level for every 20 anions, which in oxides usually puts it 0.2 to 0.7 eV under the highest, and with nitrogen can put it further. Its conduction edge passes over up to as many empty levels that are spread over fewer than ten atoms.", "run_times": ["r²SCAN and HSE06 on the channel's crystal in our DFT code (8 atoms): 8 s on 16 vCPUs (Intel Xeon).", "melt, quench and vibrations of the glass with PET-MAD, 6 runs (96 atoms): 1,437 to 1,904 s each on 4 vCPUs (AMD EPYC).", "r²SCAN relaxation of the glass in our DFT code, 6 runs (96 atoms): 170 to 428 s each on 16 vCPUs (AMD EPYC, Intel Xeon).", "levels of the glass in our DFT code, once with HSE06 and twice with dielectric-dependent PBE0, 6 runs (96 atoms): 178 to 987 s each on 16 vCPUs (AMD EPYC, Intel Xeon).", "melt and quench of the insulator on the channel with PET-MAD, 10 runs (270 atoms): 681 to 1,952 s each on 16 vCPUs (AMD EPYC, Intel Xeon).", "r²SCAN relaxation of the stack in our DFT code, 10 runs (366 atoms): 243 to 495 s each on 16 vCPUs (AMD EPYC, Intel Xeon)."]}